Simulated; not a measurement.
{"formula": "Y3ScSi2", "space_group": "Immm", "property": "electric field gradients and quadrupole couplings", "method": {"name": "r²SCAN", "program": "dft", "known_error": "In our tests on 74 crystals, none a known magnet or with a U, 83 quadrupole couplings lay typically 10% from the measured ones, but small ones can be far off, and in four salts with nearly degenerate d orbitals Fe's Mössbauer splittings were mostly 1.6 to 3 times too large."}, "notes": ["The gradients are for atoms at rest. Vzz is the tensor's principal value of largest size. A coupling is the size of eQVzz/h, for the isotope's tabulated quadrupole moment Q (Stone, IAEA, INDC(NDS)-0833, 2021). A site's number counts its element's sites in the structure's order.", "The gradients are those of the magnetic state, whose order, uneven filling of the orbitals or slight distortion can give a site a gradient or an asymmetry that the structure's symmetry forbids. Where it makes a site's atoms differ, the largest is given. An NQR line leaves out the hyperfine field of that order, which would split it."], "caution": "Some of these results are doubtful; see the notes after them.", "structure": {"cell": {"a": 4.258, "b": 4.35, "c": 15.688}, "sites": [["Y", "2a", 0, 0, 0], ["Y", "4j", 0.5, 0, 0.1796], ["Sc", "2c", 0.5, 0.5, 0], ["Si", "4j", 0.5, 0, 0.3697]], "relaxed_in": "r²SCAN", "starting_structure": "a calculated one from the Alexandria database"}, "values": {"sites": {"Y1": {"Vzz_1e21_V_per_m2": -5.4, "asymmetry": 0.69}, "Y2": {"Vzz_1e21_V_per_m2": -3.44, "asymmetry": 0.06}, "Sc": {"Vzz_1e21_V_per_m2": -2.57, "asymmetry": 0.61, "Vzz_axis": "along c", "isotope": "45Sc", "quadrupole_coupling_size_MHz": 13.7, "highest_NQR_line_MHz": 2.82}, "Si": {"Vzz_1e21_V_per_m2": 0.93, "asymmetry": 0.68}}}, "ground_state": {"method": "r²SCAN", "program": "dft", "energy_above_hull_meV_per_atom": 55, "magnetic_order": "ferromagnetic"}, "notes_on_the_results": {"notes": ["At Y1, Y2 and Si, a coarser mesh of k-points may change the gradient by up to a quarter, or by 0.04 × 10²¹ V/m² where it is small.", "The remaining notes are on the crystal's structure and ground state.", "DFT often gives a metal weak moments that the real one lacks, so this one's may not be real."]}, "run_times": {"this_property": ["r²SCAN single point with electric field gradients, 2 runs (6 atoms, spin-polarised): 30 s (1,280 k-points) and 46 s (3,087 k-points) on 16 vCPUs (AMD EPYC)."]}}